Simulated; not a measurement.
{"material": "amorphous SiO₂/largely crystalline HfO₂ with an oxide layer of 50% Ge and 50% Nb", "family": "dipole layers between amorphous silica and largely crystalline hafnia", "design": {"dopant": "Nb", "codopant": "Ge", "share": 50}, "added_cations_1e14_per_cm2": {"Ge": 3.63, "Nb": 3.63}, "method": "Learned potentials made this structure. NEP89 quenched the two films, and PET-MAD relaxed them, and then, with every mass set to 25 u, melted the middle of the stack at 5000 K, held it at 3200 K for 4.5 ps, cooled it to 1400 K in 9 ps and then to 100 K, and relaxed it. r²SCAN at 500 eV (PAW, Γ point, dipole correction) then relaxed it for up to 12 steps, towards 0.12 eV/Å. Atoms tagged 0 stayed where the potentials put them, and those tagged 2 moved as one body. The undoped stacks' and crystalline oxides' values were calculated beforehand in the DFT code, with the same PAW files. A threshold shift is the vacuum step of a blank, which is the same stack with a layer of HfO₂, less this stack's.", "check_against_measurements": "This method missed its check: for six elements, differences between mean shifts were 0.32 V off, where 0.25 was allowed and predicting no change gives 0.44. That supports a large change's direction, and not its size. The other quantities are unchecked. No measured shift was compared for Ge. No measured shift was compared for Nb.", "limits": "There is no silicon channel, gate metal or fixed charge, and the layer was put at the interface by hand. The potentials have no explicit long-range electrostatics. PET-MAD's energies favour large dipoles more than r²SCAN's do, so it probably exaggerates differences between layers. The slab's free faces can set its gap. The melt's height is fixed by an assumed volume for each oxide, which the added thickness mostly repeats.", "note": "This is one small glass. Its step scatters from glass to glass by 0.6 to 1.2 V, depending on the layer, so only the mean of many is a prediction. A state's shares are as the DFT code divides it among the atoms, and another division would give other shares.", "zero_of_the_shifts": "The blank only adds HfO₂ to HfO₂, which should shift nothing, yet its vacuum step lies 0.26 ± 0.05 V from that of the stack with no layer, for an unknown cause. So the zero of these shifts is unsure by about that much, and those from the blank were mostly more negative than the measured ones. This layer's mean shift is negative from the blank and positive from the stack with no layer, so the calculation doesn't show which way it moves a threshold.", "threshold_shift_of_all_cells_V": {"mean": -0.135, "standard_error": 0.064, "cells": 125, "mean_from_the_stack_with_no_layer": 0.124}, "r2SCAN": {"vacuum_step_hafnia_less_silica_eV": -0.7, "slab_gap_eV": 2.942, "highest_filled_state_shares": {"O": 0.96, "Si": 0.0, "Hf": 0.04, "Ge": 0.0, "Nb": 0.0}, "lowest_empty_state_shares": {"O": 0.36, "Si": 0.01, "Hf": 0.04, "Ge": 0.03, "Nb": 0.56}, "threshold_shift_V": -1.129, "largest_force_left_eV_per_angstrom": 0.087, "dopants": {"Ge": {"effective_coordination_number": 4.15, "oxygen_bond_angstrom": 1.769, "share_of_its_oxygens_on_Si": 0.12, "share_of_its_oxygens_on_Hf": 0.53}, "Nb": {"effective_coordination_number": 4.97, "oxygen_bond_angstrom": 1.933, "share_of_its_oxygens_on_Si": 0.25, "share_of_its_oxygens_on_Hf": 0.4}}, "Si_O_Si_bridges": 44, "oxygens_on_one_Si": 8, "O_O_bonds": 0}, "structure_from_the_learned_potentials": {"cell_angstrom": [10.5, 10.5, 29.0], "elements": "O O Si O O Si O O O O Si Si O Si O O Si Si Si O Si O O O Si Si O O O O Si Si O O O O Si O O O O O Si O Si Si O Si O O O O Si O O O O O O O O Si O Si Si Si O O Si O O O O O Hf O O O O O O Hf Hf Hf Hf O Hf Hf O O O O O O O Hf O Hf O O O O O O Hf O Hf Hf O O Hf O Hf O O O O O Hf Hf Hf O O Hf O O O Hf O O O Hf Hf O O Hf O O O O Hf Hf O O O O Ge Ge Nb O O O O Nb O O O O Nb O Ge O O O O Ge O O Nb O", "tags": "10011100110111100111001010010100011010000001010000110001011001111111010121122121211112211111222221211221122211222122111111112222111221221211222211111111111111111111111111", "positions_angstrom": [[10.406, 8.097, 12.91], [4.109, 6.675, 7.183], [1.584, 4.051, 7.706], [9.289, 10.051, 11.826], [6.853, 5.054, 11.102], [1.711, 2.586, 10.17], [2.352, 7.379, 5.429], [8.678, 5.124, 7.323], [2.074, 1.305, 9.239], [8.786, 3.497, 9.387], [1.629, 8.667, 6.15], [7.869, 4.736, 12.309], [1.365, 10.252, 12.612], [1.885, 8.462, 9.382], [6.608, 10.206, 11.981], [1.655, 8.47, 7.776], [7.398, 9.168, 8.239], [2.638, 10.214, 13.611], [7.935, 10.495, 11.093], [1.896, 5.128, 11.752], [3.836, 0.393, 6.008], [2.869, 3.189, 7.238], [2.93, 7.426, 12.496], [0.127, 3.354, 7.542], [2.886, 6.349, 11.249], [7.943, 5.652, 5.959], [7.91, 9.407, 5.139], [0.678, 8.971, 10.368], [6.96, 10.434, 7.319], [2.238, 6.981, 9.911], [5.672, 6.67, 7.602], [6.789, 10.482, 5.698], [5.194, 10.15, 5.458], [3.174, 9.423, 9.547], [3.979, 10.139, 12.692], [5.534, 3.272, 6.364], [0.225, 9.338, 11.892], [0.074, 8.82, 5.662], [6.182, 8.06, 8.298], [6.534, 6.389, 6.271], [7.602, 4.289, 5.086], [2.514, 9.981, 5.756], [3.943, 3.288, 6.008], [4.579, 0.982, 10.092], [9.007, 8.393, 5.865], [5.401, 0.415, 12.782], [3.984, 0.674, 7.613], [2.973, 6.073, 6.177], [8.116, 2.613, 6.989], [3.692, 1.853, 5.254], [0.251, 2.232, 10.756], [1.747, 3.986, 9.336], [9.042, 3.619, 7.837], [3.614, 4.779, 5.354], [7.008, 1.477, 5.054], [4.387, 5.898, 10.818], [8.846, 6.849, 5.312], [2.873, 2.617, 11.317], [7.846, 7.855, 14.872], [8.65, 8.45, 7.463], [5.913, 5.393, 8.57], [3.439, 0.442, 9.094], [8.116, 1.59, 10.904], [9.227, 2.749, 10.733], [4.443, 2.321, 10.987], [5.563, 5.013, 10.132], [7.274, 3.765, 13.487], [5.074, 3.485, 10.096], [7.038, 2.917, 5.823], [7.784, 9.686, 9.703], [1.665, 5.462, 6.928], [5.229, 1.972, 12.346], [0.51, 6.072, 23.94], [5.568, 4.361, 18.407], [10.053, 4.153, 19.503], [8.15, 7.814, 21.931], [5.43, 0.818, 22.126], [9.55, 5.992, 20.288], [8.195, 2.562, 23.886], [3.009, 0.95, 18.239], [0.505, 2.572, 23.945], [2.107, 0.16, 16.487], [3.055, 8.065, 19.846], [7.256, 5.05, 17.519], [4.134, 5.951, 18.099], [0.503, 9.575, 23.946], [6.903, 4.313, 23.513], [8.417, 7.715, 19.828], [7.435, 6.643, 18.571], [10.281, 7.54, 15.78], [0.385, 5.65, 14.135], [6.219, 1.363, 19.397], [8.15, 4.311, 21.928], [8.195, 9.558, 23.892], [5.43, 4.318, 22.123], [1.652, 7.824, 23.517], [0.18, 0.82, 22.129], [2.157, 1.347, 20.023], [2.9, 7.829, 21.93], [1.158, 2.957, 19.614], [9.412, 9.618, 20.302], [8.15, 0.81, 21.933], [5.43, 7.821, 22.125], [3.868, 2.437, 20.231], [4.709, 2.521, 18.478], [0.178, 7.823, 22.13], [4.314, 2.569, 22.412], [6.901, 7.814, 23.516], [9.588, 2.884, 15.499], [2.485, 8.948, 14.697], [1.65, 0.823, 23.52], [8.2, 6.058, 23.886], [9.566, 2.567, 22.415], [8.379, 0.642, 15.101], [5.754, 2.566, 23.94], [2.946, 9.574, 23.891], [3.304, 3.981, 17.43], [9.203, 2.456, 20.317], [8.15, 0.849, 19.697], [1.593, 3.773, 16.432], [0.951, 7.005, 17.247], [8.378, 6.114, 12.909], [2.782, 0.85, 14.752], [5.431, 9.83, 18.582], [2.901, 4.321, 21.927], [2.951, 6.073, 23.881], [2.948, 2.576, 23.889], [9.568, 6.067, 22.414], [2.208, 6.544, 18.797], [1.641, 9.006, 17.7], [7.127, 9.338, 19.417], [9.564, 9.57, 22.418], [6.899, 0.813, 23.518], [4.304, 9.641, 20.27], [5.757, 6.067, 23.937], [4.318, 6.07, 22.409], [8.602, 3.841, 18.236], [0.18, 4.318, 22.129], [1.09, 1.937, 16.783], [10.272, 0.59, 18.455], [1.655, 4.32, 23.515], [4.313, 9.57, 22.416], [5.753, 9.566, 23.944], [2.901, 0.827, 21.934], [0.221, 10.308, 15.838], [4.298, 6.371, 20.093], [6.364, 7.776, 15.745], [0.294, 9.499, 18.99], [6.69, 0.803, 15.91], [6.318, 9.311, 16.621], [9.174, 3.896, 11.85], [2.704, 6.638, 16.195], [0.434, 5.008, 17.522], [9.679, 1.16, 16.479], [5.702, 6.366, 16.611], [8.032, 0.867, 17.547], [5.181, 0.964, 17.173], [6.796, 2.796, 15.992], [9.488, 7.053, 14.168], [4.326, 8.146, 18.178], [8.059, 3.64, 15.039], [3.355, 5.389, 13.986], [1.602, 9.707, 20.149], [8.169, 5.254, 15.698], [10.015, 7.964, 18.536], [1.743, 4.775, 13.453], [5.126, 7.808, 14.46], [1.75, 3.405, 14.482], [3.395, 7.211, 14.402], [5.762, 0.456, 14.354]]}, "structure_after_r2SCAN": {"cell_angstrom": [10.5, 10.5, 29.0], "elements": "O O Si O O Si O O O O Si Si O Si O O Si Si Si O Si O O O Si Si O O O O Si Si O O O O Si O O O O O Si O Si Si O Si O O O O Si O O O O O O O O Si O Si Si Si O O Si O O O O O Hf O O O O O O Hf Hf Hf Hf O Hf Hf O O O O O O O Hf O Hf O O O O O O Hf O Hf Hf O O Hf O Hf O O O O O Hf Hf Hf O O Hf O O O Hf O O O Hf Hf O O Hf O O O O Hf Hf O O O O Ge Ge Nb O O O O Nb O O O O Nb O Ge O O O O Ge O O Nb O", "tags": "10011100110111100111001010010100011010000001010000110001011001111111010121122121211112211111222221211221122211222122111111112222111221221211222211111111111111111111111111", "positions_angstrom": [[10.601, 8.252, 12.966], [4.109, 6.675, 7.183], [1.584, 4.051, 7.706], [9.382, 10.106, 11.8], [6.979, 5.324, 11.064], [1.752, 2.626, 10.2], [2.352, 7.379, 5.429], [8.678, 5.124, 7.323], [2.101, 1.326, 9.288], [8.815, 3.551, 9.397], [1.629, 8.667, 6.15], [7.947, 4.938, 12.291], [1.479, 10.433, 12.605], [1.941, 8.502, 9.374], [6.703, 10.251, 12.02], [1.655, 8.47, 7.776], [7.398, 9.168, 8.239], [2.728, 10.286, 13.644], [8.001, 10.498, 11.082], [2.06, 5.2, 11.763], [3.836, 0.393, 6.008], [2.869, 3.189, 7.238], [3.092, 7.58, 12.375], [0.127, 3.354, 7.542], [2.991, 6.441, 11.205], [7.943, 5.652, 5.959], [7.91, 9.407, 5.139], [0.785, 9.052, 10.392], [6.96, 10.434, 7.319], [2.276, 7.009, 9.873], [5.672, 6.67, 7.602], [6.789, 10.482, 5.698], [5.194, 10.15, 5.458], [3.242, 9.45, 9.526], [4.113, 10.18, 12.78], [5.534, 3.272, 6.364], [0.353, 9.467, 11.91], [0.074, 8.82, 5.662], [6.182, 8.06, 8.298], [6.534, 6.389, 6.271], [7.602, 4.289, 5.086], [2.514, 9.981, 5.756], [3.943, 3.288, 6.008], [4.623, 1.068, 10.076], [9.007, 8.393, 5.865], [5.525, 0.469, 12.864], [3.984, 0.674, 7.613], [2.973, 6.073, 6.177], [8.116, 2.613, 6.989], [3.692, 1.853, 5.254], [0.282, 2.319, 10.79], [1.773, 4.006, 9.332], [9.042, 3.619, 7.837], [3.614, 4.779, 5.354], [7.008, 1.477, 5.054], [4.48, 6.007, 10.76], [8.846, 6.849, 5.312], [2.938, 2.675, 11.324], [8.071, 8.043, 14.761], [8.65, 8.45, 7.463], [5.913, 5.393, 8.57], [3.476, 0.484, 9.111], [8.163, 1.581, 10.822], [9.236, 2.78, 10.74], [4.515, 2.369, 11.029], [5.659, 5.099, 10.157], [7.177, 4.183, 13.521], [5.227, 3.562, 10.251], [7.038, 2.917, 5.823], [7.8, 9.659, 9.711], [1.665, 5.462, 6.928], [5.293, 2.003, 12.386], [1.048, 6.54, 24.022], [6.156, 4.748, 18.548], [10.566, 4.618, 19.554], [8.688, 8.281, 22.013], [5.968, 1.286, 22.208], [10.087, 6.453, 20.366], [8.733, 3.029, 23.967], [3.368, 1.64, 18.26], [1.043, 3.04, 24.027], [2.329, 0.889, 16.612], [3.58, 8.503, 19.946], [7.788, 5.484, 17.626], [4.694, 6.319, 18.301], [1.041, 10.042, 24.028], [7.441, 4.78, 23.594], [8.993, 8.164, 19.903], [8.008, 7.113, 18.609], [10.45, 7.66, 15.872], [0.704, 5.829, 14.142], [6.777, 1.828, 19.475], [8.689, 4.778, 22.009], [8.733, 10.026, 23.973], [5.968, 4.785, 22.204], [2.19, 8.291, 23.599], [0.718, 1.288, 22.211], [2.67, 1.87, 20.114], [3.438, 8.297, 22.012], [1.69, 3.49, 19.754], [9.989, 10.08, 20.381], [8.688, 1.277, 22.015], [5.968, 8.288, 22.206], [4.415, 2.88, 20.3], [5.269, 2.893, 18.549], [0.716, 8.29, 22.212], [4.853, 3.036, 22.494], [7.439, 8.281, 23.598], [9.654, 3.245, 15.251], [2.506, 8.935, 14.557], [2.188, 1.29, 23.602], [8.738, 6.525, 23.968], [10.104, 3.035, 22.496], [8.62, 0.975, 15.109], [6.292, 3.034, 24.022], [3.484, 10.042, 23.972], [3.842, 4.454, 17.586], [9.725, 2.925, 20.385], [8.694, 1.315, 19.755], [2.153, 4.463, 16.561], [1.395, 7.562, 17.184], [8.702, 6.217, 12.86], [2.99, 0.919, 14.775], [6.007, 10.152, 18.672], [3.439, 4.788, 22.008], [3.489, 6.54, 23.963], [3.486, 3.043, 23.97], [10.106, 6.534, 22.496], [2.769, 7.125, 18.703], [2.033, 9.594, 17.558], [7.713, 9.782, 19.522], [10.102, 10.037, 22.499], [7.437, 1.28, 23.599], [4.83, 10.084, 20.324], [6.295, 6.534, 24.018], [4.856, 6.537, 22.49], [9.154, 4.218, 18.215], [0.718, 4.785, 22.21], [1.288, 2.668, 16.839], [10.728, 1.08, 18.486], [2.193, 4.788, 23.597], [4.851, 10.038, 22.497], [6.291, 10.033, 24.025], [3.439, 1.294, 22.015], [0.501, 10.922, 15.862], [4.767, 6.765, 20.252], [6.659, 8.062, 15.745], [0.79, 10.004, 19.014], [6.986, 1.018, 15.91], [6.785, 9.573, 16.669], [9.085, 3.86, 11.902], [2.839, 6.66, 15.99], [0.915, 5.565, 17.695], [9.942, 1.761, 16.467], [6.119, 6.694, 16.739], [8.426, 1.285, 17.566], [5.589, 1.2, 17.338], [6.928, 3.028, 16.002], [9.735, 7.154, 14.206], [4.895, 8.496, 18.318], [8.067, 3.957, 14.999], [3.725, 5.586, 13.802], [2.173, 10.172, 20.092], [8.383, 5.541, 15.681], [10.561, 8.438, 18.601], [2.059, 4.921, 13.486], [5.31, 8.098, 14.586], [2.213, 3.703, 14.676], [3.627, 7.388, 14.268], [5.969, 0.579, 14.417]]}, "run_times": ["melt and quench of 2 cells with the learned potential PET-MAD, 64 runs (170 atoms): 2,487 to 5,472 s each on 4 vCPUs (AMD EPYC, Intel Xeon).", "r²SCAN relaxation, 128 runs (170 atoms): 121 to 1,749 s each on 16 vCPUs (AMD EPYC, Intel Xeon).", "HSE06 single point, 4 runs (170 atoms): 461 to 986 s each on 16 vCPUs (AMD EPYC, Intel Xeon)."]}